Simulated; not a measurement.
{"formula": "Co5Pt", "space_group": "Amm2", "property": "magnetic ground state among collinear orders", "method": {"name": "r²SCAN", "program": "dft", "known_error": "On metals of V to Ni other than oxides and halides in our tests, it told rightly whether a magnet has a net moment or is an antiferromagnet in 82 of 96, made strong magnets' net moments 14% too large on average, and gave moments to 13 of 22 that have no magnetic order. Its competing phases and elements may have used any of our builds. Put on one zero, their energies agreed within 0.13 meV per atom in nine of ten, but about one magnetic run in fifty ended in another state."}, "notes": ["The moments are spins alone, and a site's is that within a sphere whose radius is about 0.4 of its atom's shortest bond.", "A label such as Co1 counts that element's sites, in the structure's order.", "The values with spin–orbit coupling rest on a further run, with no atom moved and the spins started along c. All the others leave it out.", "Moments that are too large can reverse the polarisation's sign, as they do in iron.", "r²SCAN puts the magnetic metals Cr, Fe and Co too low in energy beside many of their compounds, so one that has been made can seem unstable, most of all where that element is among its competing phases.", "In our tests r²SCAN made most magnetic metals' net moments too large, a few by over half. A weak moment can be several times too large, and even a large one may not be real."], "caution": "Some of these results are doubtful; see the notes after them.", "values": {"magnetic_order": "ferromagnetic", "kind_of_order_is_decided_in_this_method": true, "net_moment_μB_per_formula_unit": 9.59, "magnetisation_T": 1.6, "site_moments_μB": {"Co1": 2.01, "Co2": 2.04, "Co3": 1.97, "Co4": 1.96, "Co5": 1.95, "Pt": 0.4}, "spin_polarisation_at_fermi_level_percent": -66, "with_spin_orbit": {"sizes_of_spin_moments_μB": {"Co": 1.98, "Pt": 0.41}, "net_spin_moment_μB_per_formula_unit": 9.58}, "without_it_on_the_same_k_points": {"sizes_of_spin_moments_μB": {"Co": 1.98, "Pt": 0.42}, "net_spin_moment_μB_per_formula_unit": 9.6}, "list_of_orders": [{"order": "parallel spins", "energy_meV_per_magnetic_atom": 0}, {"order": "spins opposed in none of the Co4–Co5 pairs at 2.42 Å, none of the Co1–Co3 pairs at 2.46 Å, none of the Co2–Co3 pairs at 2.47 Å and all of the Co1–Co2 pairs at 2.72 Å", "energy_meV_per_magnetic_atom": 66}, {"order": "spins opposed in none of the Co4–Co5 pairs at 2.42 Å, none of the Co1–Co3 pairs at 2.46 Å, all of the Co2–Co3 pairs at 2.47 Å and none of the Co1–Co2 pairs at 2.72 Å", "energy_meV_per_magnetic_atom": 133}, {"order": "spins opposed in all of the Co4–Co5 pairs at 2.42 Å, all of the Co1–Co3 pairs at 2.46 Å, none of the Co2–Co3 pairs at 2.47 Å and none of the Co1–Co2 pairs at 2.72 Å", "energy_meV_per_magnetic_atom": 171}]}, "structure": {"cell": {"a": 4.083, "b": 2.604, "c": 13.111}, "sites": [["Co", "2a", 0, 0, 0], ["Co", "2a", 0, 0, 0.3186], ["Co", "2a", 0, 0, 0.6589], ["Co", "2b", 0.5, 0, 0.2066], ["Co", "2b", 0.5, 0, 0.5507], ["Pt", "2b", 0.5, 0, 0.8791]], "relaxed_in": "r²SCAN", "starting_structure": "a calculated one from the Alexandria database"}, "ground_state": {"method": "r²SCAN", "program": "dft", "energy_above_hull_meV_per_atom": 66}, "notes_on_the_results": {"notes": ["By their coarse meshes of k-points, the list's energies can be several meV off.", "The polarisation is averaged over about 0.1 eV, and is negative since it favours the minority spin.", "Another structure of this formula, one from Alexandria in space group P-62m, lies 20 meV per atom below the crystal.", "This is the lowest state found from 42 collinear starts. The list's distances and energies, per Co, are from rougher runs with fewer k-points, on the structure relaxed from parallel spins. With the two compared states relaxed and with the full k-points, the best other state lies 56 meV per Co higher. The list leaves out further states, from +144 up."]}}